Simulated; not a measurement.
{"formula": "Ba3Mn2PtO9", "space_group": "R-3m", "property": "magnetic ordering temperature, exchange couplings and magnons", "method": {"name": "r²SCAN linear response, with a classical Monte Carlo", "program": "The DFT code and UppASD 6.0.2"}, "notes": ["These values belong to the calculated collinear order, which may well not be the real one, and another order would have others.", "The spins are turned slightly, with all the electrons free to relax, and the energy is mapped on E = −Σ J e·e over pairs of unit vectors, so a positive J favours parallel spins.", "The response leaves out the U with which the crystal was relaxed.", "The model leaves out anisotropy, which can hold a collinear order against a small gain.", "The Curie–Weiss temperature is much rougher than an ordering temperature, and can have the wrong sign where couplings compete.", "A coupling's neighbours are the number of such pairs that an atom of its first site has, on average.", "With the same couplings, quantum spins S would have mean-field and Curie–Weiss temperatures (S + 1)/S times as large as these classical ones.", "The values leave out spin–orbit coupling.", "The remaining notes are on the crystal's structure and ground state.", "In our tests on oxides, the gap in r²SCAN with a U missed measured ones by 0.5 eV on average, and was about as often too wide as too narrow.", "With spin–orbit coupling a gap in r²SCAN+U is usually too narrow, so it needn't be nearer the real one than the gap without.", "r²SCAN+U can choose the wrong magnetic order, or give one to a crystal that really has none."], "caution": "Some of these results are doubtful; see the notes after them.", "structure": {"cell": {"a": 5.663, "c": 21.804}, "sites": [["Ba", "3a", 0, 0, 0], ["Ba", "6c", 0, 0, 0.2228], ["Mn", "6c", 0, 0, 0.3793], ["Pt", "3b", 0, 0, 0.5], ["O", "9e", 0.5, 0, 0], ["O", "18h", 0.1495, 0.8505, 0.5633]], "relaxed_in": "r²SCAN+U (U = 1.7 eV on Mn)", "starting_structure": "a guess, made by putting other elements into another crystal's structure, and relaxing or resizing it with learned potentials"}, "values": {"neel_temperature_K": 92, "mean_field_temperature_K": 254, "curie_weiss_temperature_K": -275, "model_keeps_the_order": false, "magnon_bandwidth_meV": null, "mean_spins_with_what_they_induce_μB": {"Mn": 2.91}, "chief_couplings": [{"pair": "Mn–Mn", "distance_Å": 3.83, "neighbours": 3, "spins": "opposed", "J_meV": -22.7}, {"pair": "Mn–Mn", "distance_Å": 5.66, "neighbours": 6, "spins": "parallel", "J_meV": -0.42}, {"pair": "Mn–Mn", "distance_Å": 7.97, "neighbours": 6, "spins": "parallel", "J_meV": -0.06}]}, "ground_state": {"method": "r²SCAN+U", "program": "dft", "energy_above_hull_meV_per_atom": 7, "magnetic_order": "antiferromagnetic"}, "notes_on_the_results": {"notes": ["In this calculation it is an insulator.", "All of one atom's couplings add up to: Mn +65.4 meV. In such a sum each counts as positive where it favours this order. The model fades them out between 7 and 14 Å, and each sum is of the faded ones, though the chief couplings are given whole. In the model, parallel spins lie 68 meV per spin above this order, with the structure held.", "Cooled in UppASD, the model ends in another collinear order, 0.09 meV per spin below this order. That gain is 0.3% of the cooled state's energy. In that state the Mn–Mn pairs at 5.26 Å that are opposed in this order have a mean cosine of +1.00, and the Mn–Mn pairs at 7.97 Å that are parallel in this order have a mean cosine of −1.00.", "In a classical Monte Carlo (UppASD) the cooled state orders at 92 K, against 254 K in mean field. That state isn't the collinear order that was calculated, but is nearly level with it and has no net moment either, so its temperatures are taken for the crystal's. In one direction its order has next to no stiffness, since its layers or chains are hardly coupled or since couplings cancel, and a lone layer or chain of such spins never quite orders. So the Monte Carlo's figure is only an estimate: the temperature at which the order spreads across the finite sample that was simulated, or across one of its layers. Whether and where the real crystal orders would depend on its anisotropy and on quantum fluctuations, which are left out.", "The response is on a k-mesh of 108 points, with a smearing of 0.05 eV.", "For Cr, Mn, Fe and Ni, r²SCAN's couplings are usually too strong (judging by Alaei et al., arXiv:2504.15764). Classical spins order too low, which partly hides that in the temperature."]}, "run_times": {"this_property": ["r²SCAN single point (15 atoms, 108 k-points, spin-polarised, light settings): 14 s on 4 vCPUs (AMD EPYC).", "r²SCAN single point with exchange couplings (15 atoms, 108 k-points, spin-polarised): 5.8 min on 16 vCPUs (Intel Xeon).", "UppASD, classical Heisenberg Monte Carlo temperature scan with the model's ground state (2 spins and 109 couplings per cell, supercells of some thousands of spins): 3.5 min on 2 vCPUs (AMD EPYC).", "Together these used 1.7 vCPU-hours."]}}